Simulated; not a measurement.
{"series": "H at the O vacancy of amorphous Al₂O₃ in a stack of amorphous Al₂O₃ on bixbyite In₂O₃(001), by its depth at interface 1, bixbyite In₂O₃(001) under amorphous Al₂O₃", "what_changes": "its depth, and with it the local bonds and strain, which differ from site to site", "about": "These values are gathered from the members' own records, and the series may have further members that aren't given here. A pair of members is compared in the methods that have both. The methods disagree on it if two put it in opposite orders, each by more than any stated margin, and it's otherwise too close to tell if one is within that margin. Signs are counted likewise. A percentage is null where the mean size is within the margin. Agreement between methods doesn't show that they're right.", "quantities": [{"quantity": "the binding energy against the free atoms or radicals, in eV, with the Fermi level at mid-gap in bixbyite In₂O₃", "methods_and_checks": ["Plane-wave PAW DFT, with waves that fade out about a cutoff of 510 eV and end at 561, the one k-point (¼, ¼, ¼) and 0.01 eV of Gaussian smearing. The meta-GGA r²SCAN and the screened hybrid HSE06 each relaxed all the atoms, at a fixed lattice. The learned potential PET-MAD proposed the forms. Each defect is in its lowest held charge, and a group such as OH is whole unless a note says otherwise. A layer's band edges are calculated apart, in the same functional on a k-mesh, and lined up by the potential at its inner atoms. They are the bulk material's, and lack a thin layer's confinement, though a monolayer's are those of the lone sheet. A crystal's have r²SCAN's shift from spin–orbit coupling, which nothing else has, and a glass's lie in the tails of its bands. Against 10 measured activation energies of H₂'s reaction with dangling bonds and of the H's loss, with zero-point terms, HSE06 was 0.35 eV off on average (16% of their size). That missed our marks, but beat predicting no change between like cases. The others' mean misses were: HISS 0.36 eV (17%), r²SCAN 0.39 eV (18%). At the Si and Ge of a channel, its barriers counted from H₂ in the gas were on average 0.33 eV too low (21%), and its energies to free an H atom 0.48 eV too high (18%). Some of the measured barriers count from H₂ dissolved in the oxide, which could move that first error by 0.1 eV (6%) either way. Those are all in Si, SiGe, SiC or SiO₂, and no other material's, passivant's or step's energy was checked. r²SCAN's anharmonic X–H stretches were on average 2.6% from 12 measured ones, some of them on free surfaces. That failed our check, as it did no better between like cases than predicting no change. Against 10 measured levels of dangling bonds at Si and SiC under SiO₂, HSE06 was 0.58 eV off on average (28% of the gap). That failed our check, as it did no better between like cases than predicting no change. On Si its +1/0 levels were on average 0.31 eV too low (28%), and its 0/−1 levels 0.13 eV too high (12%). On SiC those of a C adatom over a second-layer C, which may not be the measured centre, were 2.01 eV too high (62%). Against 46 measured levels of main-group defects in bulk crystals, placed in the middle of such stacks' channels, HSE06 gave a value for 43, and was 0.13 eV off on average (7% of the gap). That missed our marks, but beat predicting no change between like cases. Against 24 measured levels of transition metals placed likewise, HSE06 was 0.18 eV off on average (13% of the gap). That passed our check. Against 9 measured levels in insulators, which are less surely assigned, HSE06 gave a value for 7, and was 0.54 eV off on average (8% of the insulator's calculated gap), mostly too low. That missed our marks, but beat predicting no change between like cases. Against 36 measured valence offsets at insulators, HSE06 was 0.73 eV off on average (36% of their size), mostly too low. That missed our marks, but beat predicting no change between like cases. HSE06's isotropic hyperfine couplings were a median of 22% from 9 measured ones. That missed our marks, but beat predicting no change between like cases. On amorphous Al₂O₃ on bixbyite In₂O₃(001): The disorder of so small a cell leaves a built-in field of about 0.5 V/nm in the film, in HSE06, which shifts its levels with depth."], "members": [{"member": "at a depth of 0.1 Å (O118, which was bonded to two Al and two In)", "note": "At mid-gap HSE06 has the charge +2 when bare, and +3 with the passivant. Bare: In HSE06's charge +2 and +1 the atoms that have moved or rebonded reach nearly or right across the cell, so that form may need its own periodic images. In HSE06's charge +3 the passivant has left the vacancy's neighbours, and bonds only to O188. That charge's energies and levels are those of the open vacancy with the passivant beside it. In HSE06's charge +2 the passivant has left the vacancy's neighbours, and bonds only to O188. That charge's energies and levels are those of the open vacancy with the passivant beside it. In HSE06's charge +1 the passivant has left the vacancy's neighbours, and bonds only to O188. That charge's energies and levels are those of the open vacancy with the passivant beside it. This site's other passivants may count from the higher form, so their energies needn't compare with these. Bare: In HSE06's charge +2, +1 and 0 the stack has rebonded well beyond the defect, and an atom over 5 Å away has moved by over 1 Å. Its energy and levels include that rearrangement. With the passivant: In HSE06's charge +3, +2 and +1 the stack has rebonded well beyond the defect, and an atom over 5 Å away has moved by over 1 Å. Its energy and levels include that rearrangement.", "HSE06": 3.64, "HISS": 3.75, "r²SCAN": 3.29}, {"member": "at a depth of 1.2 Å (O193, which was bonded to two Al and one In)", "note": "At mid-gap HSE06 has the charge +2 when bare, and +3 with the passivant. In HSE06's charge +3 the passivant has left the vacancy's neighbours, and bonds only to O178. That charge's energies and levels are those of the open vacancy with the passivant beside it. With the passivant: In HSE06 these atoms have left their sites in the clean stack, by up to 1.6 Å: in charge +3, O178. The energies and levels of such a charge include that rearrangement.", "HSE06": 4.27, "HISS": 4.31, "r²SCAN": 3.98}, {"member": "at a depth of 1.9 Å (O203, which was bonded to three Al)", "note": "At mid-gap HSE06 has the charge +2 when bare, and +3 with the passivant. In HSE06's charge +3 the passivant has left the vacancy's neighbours, and bonds only to O184. That charge's energies and levels are those of the open vacancy with the passivant beside it. Bare: In HSE06 these atoms have left their sites in the clean stack, by up to 2.2 Å: in charge +2, Al164. The energies and levels of such a charge include that rearrangement. With the passivant: In HSE06 these atoms have left their sites in the clean stack, by up to 2.2 Å: in charge +3, Al164. The energies and levels of such a charge include that rearrangement.", "HSE06": 4.52, "HISS": 4.65, "r²SCAN": 4.23}, {"member": "at a depth of 5.2 Å (O181, which was bonded to three Al)", "note": "At mid-gap HSE06 has the charge +2 when bare, and +3 with the passivant. In HSE06's charge +3 the passivant has left the vacancy's neighbours, and bonds only to O184. The vacancy has itself moved or spread, so that charge's energies and levels include a rearrangement. In HSE06's charge +2 the passivant is beyond a covalent bond's length from every atom of the stack. In HSE06's charge +2 and +1 the passivated vacancy has moved or spread, by the test that the bare one has. Such a charge's energies and levels include that rearrangement. This site's other passivants may count from the higher form, so their energies needn't compare with these. Bare: In HSE06's charge +2 and +1 the form given has rebonded, so that the defect left the site at which it was made, or spread into the glass. A level to a charge that stayed includes that rearrangement, which needn't be undone when the carrier returns. With the passivant: In HSE06 these atoms have left their sites in the clean stack, by up to 1.9 Å: in charge +3, Al136 and O229; in charge +2 and +1, O229. The energies and levels of such a charge include that rearrangement. With the passivant: In HSE06's charge +3, +2 and +1 the stack has rebonded well beyond the defect, and an atom over 5 Å away has moved by over 1 Å. Its energy and levels include that rearrangement.", "HSE06": 4.02, "HISS": 4.29, "r²SCAN": 3.63}], "agreement": {"margin": 0.05, "all methods": {"on_each_member's_sign": {"agree": 4, "disagree": 0}, "on_each_pair's_order": {"agree": 5, "disagree": 0, "too_close_to_tell": 1}}, "HISS against HSE06": {"on_each_member's_sign": {"agree": 4, "disagree": 0}, "on_each_pair's_order": {"agree": 5, "disagree": 0, "too_close_to_tell": 1}, "mean_difference": 0.138, "mean_absolute_difference_as_percent_of_the_mean_size": 3.3, "mean_absolute_difference_in_changes_between_members_as_percent_of_their_mean_size": 24.6}, "r²SCAN against HSE06": {"on_each_member's_sign": {"agree": 4, "disagree": 0}, "on_each_pair's_order": {"agree": 6, "disagree": 0}, "mean_difference": -0.33, "mean_absolute_difference_as_percent_of_the_mean_size": 8.0, "mean_absolute_difference_in_changes_between_members_as_percent_of_their_mean_size": 12.5}}}, {"quantity": "the energy that passivation takes up, in eV, with atoms exchanged with their elements and the Fermi level at mid-gap in bixbyite In₂O₃", "methods_and_checks": ["Plane-wave PAW DFT, with waves that fade out about a cutoff of 510 eV and end at 561, the one k-point (¼, ¼, ¼) and 0.01 eV of Gaussian smearing. The meta-GGA r²SCAN and the screened hybrid HSE06 each relaxed all the atoms, at a fixed lattice. The learned potential PET-MAD proposed the forms. Each defect is in its lowest held charge, and a group such as OH is whole unless a note says otherwise. A layer's band edges are calculated apart, in the same functional on a k-mesh, and lined up by the potential at its inner atoms. They are the bulk material's, and lack a thin layer's confinement, though a monolayer's are those of the lone sheet. A crystal's have r²SCAN's shift from spin–orbit coupling, which nothing else has, and a glass's lie in the tails of its bands. Against 10 measured activation energies of H₂'s reaction with dangling bonds and of the H's loss, with zero-point terms, HSE06 was 0.35 eV off on average (16% of their size). That missed our marks, but beat predicting no change between like cases. The others' mean misses were: HISS 0.36 eV (17%), r²SCAN 0.39 eV (18%). At the Si and Ge of a channel, its barriers counted from H₂ in the gas were on average 0.33 eV too low (21%), and its energies to free an H atom 0.48 eV too high (18%). Some of the measured barriers count from H₂ dissolved in the oxide, which could move that first error by 0.1 eV (6%) either way. Those are all in Si, SiGe, SiC or SiO₂, and no other material's, passivant's or step's energy was checked. r²SCAN's anharmonic X–H stretches were on average 2.6% from 12 measured ones, some of them on free surfaces. That failed our check, as it did no better between like cases than predicting no change. Against 10 measured levels of dangling bonds at Si and SiC under SiO₂, HSE06 was 0.58 eV off on average (28% of the gap). That failed our check, as it did no better between like cases than predicting no change. On Si its +1/0 levels were on average 0.31 eV too low (28%), and its 0/−1 levels 0.13 eV too high (12%). On SiC those of a C adatom over a second-layer C, which may not be the measured centre, were 2.01 eV too high (62%). Against 46 measured levels of main-group defects in bulk crystals, placed in the middle of such stacks' channels, HSE06 gave a value for 43, and was 0.13 eV off on average (7% of the gap). That missed our marks, but beat predicting no change between like cases. Against 24 measured levels of transition metals placed likewise, HSE06 was 0.18 eV off on average (13% of the gap). That passed our check. Against 9 measured levels in insulators, which are less surely assigned, HSE06 gave a value for 7, and was 0.54 eV off on average (8% of the insulator's calculated gap), mostly too low. That missed our marks, but beat predicting no change between like cases. Against 36 measured valence offsets at insulators, HSE06 was 0.73 eV off on average (36% of their size), mostly too low. That missed our marks, but beat predicting no change between like cases. HSE06's isotropic hyperfine couplings were a median of 22% from 9 measured ones. That missed our marks, but beat predicting no change between like cases. On amorphous Al₂O₃ on bixbyite In₂O₃(001): The disorder of so small a cell leaves a built-in field of about 0.5 V/nm in the film, in HSE06, which shifts its levels with depth."], "members": [{"member": "at a depth of 0.1 Å (O118, which was bonded to two Al and two In)", "note": "At mid-gap HSE06 has the charge +2 when bare, and +3 with the passivant. Bare: In HSE06's charge +2 and +1 the atoms that have moved or rebonded reach nearly or right across the cell, so that form may need its own periodic images. In HSE06's charge +3 the passivant has left the vacancy's neighbours, and bonds only to O188. That charge's energies and levels are those of the open vacancy with the passivant beside it. In HSE06's charge +2 the passivant has left the vacancy's neighbours, and bonds only to O188. That charge's energies and levels are those of the open vacancy with the passivant beside it. In HSE06's charge +1 the passivant has left the vacancy's neighbours, and bonds only to O188. That charge's energies and levels are those of the open vacancy with the passivant beside it. This site's other passivants may count from the higher form, so their energies needn't compare with these. Bare: In HSE06's charge +2, +1 and 0 the stack has rebonded well beyond the defect, and an atom over 5 Å away has moved by over 1 Å. Its energy and levels include that rearrangement. With the passivant: In HSE06's charge +3, +2 and +1 the stack has rebonded well beyond the defect, and an atom over 5 Å away has moved by over 1 Å. Its energy and levels include that rearrangement.", "HSE06": -1.37, "HISS": -1.49, "r²SCAN": -0.96}, {"member": "at a depth of 1.2 Å (O193, which was bonded to two Al and one In)", "note": "At mid-gap HSE06 has the charge +2 when bare, and +3 with the passivant. In HSE06's charge +3 the passivant has left the vacancy's neighbours, and bonds only to O178. That charge's energies and levels are those of the open vacancy with the passivant beside it. With the passivant: In HSE06 these atoms have left their sites in the clean stack, by up to 1.6 Å: in charge +3, O178. The energies and levels of such a charge include that rearrangement.", "HSE06": -2.0, "HISS": -2.05, "r²SCAN": -1.65}, {"member": "at a depth of 1.9 Å (O203, which was bonded to three Al)", "note": "At mid-gap HSE06 has the charge +2 when bare, and +3 with the passivant. In HSE06's charge +3 the passivant has left the vacancy's neighbours, and bonds only to O184. That charge's energies and levels are those of the open vacancy with the passivant beside it. Bare: In HSE06 these atoms have left their sites in the clean stack, by up to 2.2 Å: in charge +2, Al164. The energies and levels of such a charge include that rearrangement. With the passivant: In HSE06 these atoms have left their sites in the clean stack, by up to 2.2 Å: in charge +3, Al164. The energies and levels of such a charge include that rearrangement.", "HSE06": -2.26, "HISS": -2.39, "r²SCAN": -1.89}, {"member": "at a depth of 5.2 Å (O181, which was bonded to three Al)", "note": "At mid-gap HSE06 has the charge +2 when bare, and +3 with the passivant. In HSE06's charge +3 the passivant has left the vacancy's neighbours, and bonds only to O184. The vacancy has itself moved or spread, so that charge's energies and levels include a rearrangement. In HSE06's charge +2 the passivant is beyond a covalent bond's length from every atom of the stack. In HSE06's charge +2 and +1 the passivated vacancy has moved or spread, by the test that the bare one has. Such a charge's energies and levels include that rearrangement. This site's other passivants may count from the higher form, so their energies needn't compare with these. Bare: In HSE06's charge +2 and +1 the form given has rebonded, so that the defect left the site at which it was made, or spread into the glass. A level to a charge that stayed includes that rearrangement, which needn't be undone when the carrier returns. With the passivant: In HSE06 these atoms have left their sites in the clean stack, by up to 1.9 Å: in charge +3, Al136 and O229; in charge +2 and +1, O229. The energies and levels of such a charge include that rearrangement. With the passivant: In HSE06's charge +3, +2 and +1 the stack has rebonded well beyond the defect, and an atom over 5 Å away has moved by over 1 Å. Its energy and levels include that rearrangement.", "HSE06": -1.75, "HISS": -2.03, "r²SCAN": -1.3}], "agreement": {"margin": 0.05, "all methods": {"on_each_member's_sign": {"agree": 4, "disagree": 0}, "on_each_pair's_order": {"agree": 5, "disagree": 0, "too_close_to_tell": 1}}, "HISS against HSE06": {"on_each_member's_sign": {"agree": 4, "disagree": 0}, "on_each_pair's_order": {"agree": 5, "disagree": 0, "too_close_to_tell": 1}, "mean_difference": -0.145, "mean_absolute_difference_as_percent_of_the_mean_size": 7.9, "mean_absolute_difference_in_changes_between_members_as_percent_of_their_mean_size": 24.0}, "r²SCAN against HSE06": {"on_each_member's_sign": {"agree": 4, "disagree": 0}, "on_each_pair's_order": {"agree": 6, "disagree": 0}, "mean_difference": 0.395, "mean_absolute_difference_as_percent_of_the_mean_size": 21.4, "mean_absolute_difference_in_changes_between_members_as_percent_of_their_mean_size": 11.6}}}, {"quantity": "the level +3/+2 with the passivant, in eV over the valence edge of bixbyite In₂O₃", "methods_and_checks": ["Plane-wave PAW DFT, with waves that fade out about a cutoff of 510 eV and end at 561, the one k-point (¼, ¼, ¼) and 0.01 eV of Gaussian smearing. The meta-GGA r²SCAN and the screened hybrid HSE06 each relaxed all the atoms, at a fixed lattice. The learned potential PET-MAD proposed the forms. Each defect is in its lowest held charge, and a group such as OH is whole unless a note says otherwise. A layer's band edges are calculated apart, in the same functional on a k-mesh, and lined up by the potential at its inner atoms. They are the bulk material's, and lack a thin layer's confinement, though a monolayer's are those of the lone sheet. A crystal's have r²SCAN's shift from spin–orbit coupling, which nothing else has, and a glass's lie in the tails of its bands. Against 10 measured activation energies of H₂'s reaction with dangling bonds and of the H's loss, with zero-point terms, HSE06 was 0.35 eV off on average (16% of their size). That missed our marks, but beat predicting no change between like cases. The others' mean misses were: HISS 0.36 eV (17%), r²SCAN 0.39 eV (18%). At the Si and Ge of a channel, its barriers counted from H₂ in the gas were on average 0.33 eV too low (21%), and its energies to free an H atom 0.48 eV too high (18%). Some of the measured barriers count from H₂ dissolved in the oxide, which could move that first error by 0.1 eV (6%) either way. Those are all in Si, SiGe, SiC or SiO₂, and no other material's, passivant's or step's energy was checked. r²SCAN's anharmonic X–H stretches were on average 2.6% from 12 measured ones, some of them on free surfaces. That failed our check, as it did no better between like cases than predicting no change. Against 10 measured levels of dangling bonds at Si and SiC under SiO₂, HSE06 was 0.58 eV off on average (28% of the gap). That failed our check, as it did no better between like cases than predicting no change. On Si its +1/0 levels were on average 0.31 eV too low (28%), and its 0/−1 levels 0.13 eV too high (12%). On SiC those of a C adatom over a second-layer C, which may not be the measured centre, were 2.01 eV too high (62%). Against 46 measured levels of main-group defects in bulk crystals, placed in the middle of such stacks' channels, HSE06 gave a value for 43, and was 0.13 eV off on average (7% of the gap). That missed our marks, but beat predicting no change between like cases. Against 24 measured levels of transition metals placed likewise, HSE06 was 0.18 eV off on average (13% of the gap). That passed our check. Against 9 measured levels in insulators, which are less surely assigned, HSE06 gave a value for 7, and was 0.54 eV off on average (8% of the insulator's calculated gap), mostly too low. That missed our marks, but beat predicting no change between like cases. Against 36 measured valence offsets at insulators, HSE06 was 0.73 eV off on average (36% of their size), mostly too low. That missed our marks, but beat predicting no change between like cases. HSE06's isotropic hyperfine couplings were a median of 22% from 9 measured ones. That missed our marks, but beat predicting no change between like cases. On amorphous Al₂O₃ on bixbyite In₂O₃(001): The disorder of so small a cell leaves a built-in field of about 0.5 V/nm in the film, in HSE06, which shifts its levels with depth."], "members": [{"member": "at a depth of 0.1 Å (O118, which was bonded to two Al and two In)", "note": "In HSE06 these two charges are never the lowest together. In HSE06's charge +3 the passivant has left the vacancy's neighbours, and bonds only to O188. That charge's energies and levels are those of the open vacancy with the passivant beside it. In HSE06's charge +2 the passivant has left the vacancy's neighbours, and bonds only to O188. That charge's energies and levels are those of the open vacancy with the passivant beside it. In HSE06's charge +1 the passivant has left the vacancy's neighbours, and bonds only to O188. That charge's energies and levels are those of the open vacancy with the passivant beside it. This site's other passivants may count from the higher form, so their energies needn't compare with these. Bare: In HSE06's charge +2, +1 and 0 the stack has rebonded well beyond the defect, and an atom over 5 Å away has moved by over 1 Å. Its energy and levels include that rearrangement. With the passivant: In HSE06's charge +3, +2 and +1 the stack has rebonded well beyond the defect, and an atom over 5 Å away has moved by over 1 Å. Its energy and levels include that rearrangement.", "HSE06": 2.53, "HISS": 3.12, "TASK": 2.04, "r²SCAN": 1.73}, {"member": "at a depth of 5.2 Å (O181, which was bonded to three Al)", "note": "In HSE06 these two charges are never the lowest together. In HSE06's charge +3 the passivant has left the vacancy's neighbours, and bonds only to O184. The vacancy has itself moved or spread, so that charge's energies and levels include a rearrangement. In HSE06's charge +2 the passivant is beyond a covalent bond's length from every atom of the stack. In HSE06's charge +2 and +1 the passivated vacancy has moved or spread, by the test that the bare one has. Such a charge's energies and levels include that rearrangement. This site's other passivants may count from the higher form, so their energies needn't compare with these. Bare: In HSE06's charge +2 and +1 the form given has rebonded, so that the defect left the site at which it was made, or spread into the glass. A level to a charge that stayed includes that rearrangement, which needn't be undone when the carrier returns. With the passivant: In HSE06 these atoms have left their sites in the clean stack, by up to 1.9 Å: in charge +3, Al136 and O229; in charge +2 and +1, O229. The energies and levels of such a charge include that rearrangement. With the passivant: In HSE06's charge +3, +2 and +1 the stack has rebonded well beyond the defect, and an atom over 5 Å away has moved by over 1 Å. Its energy and levels include that rearrangement.", "HSE06": 5.67, "HISS": 6.44, "TASK": 5.0, "r²SCAN": 4.65}], "agreement": {"margin": 0.05, "HISS against HSE06": {"on_each_member's_sign": {"agree": 2, "disagree": 0}, "on_each_pair's_order": {"agree": 1, "disagree": 0}, "mean_difference": 0.68, "mean_absolute_difference_as_percent_of_the_mean_size": 16.6, "mean_absolute_difference_in_changes_between_members_as_percent_of_their_mean_size": 5.7}, "TASK against HSE06": {"on_each_member's_sign": {"agree": 2, "disagree": 0}, "on_each_pair's_order": {"agree": 1, "disagree": 0}, "mean_difference": -0.58, "mean_absolute_difference_as_percent_of_the_mean_size": 14.1, "mean_absolute_difference_in_changes_between_members_as_percent_of_their_mean_size": 5.7}, "r²SCAN against HSE06": {"on_each_member's_sign": {"agree": 2, "disagree": 0}, "on_each_pair's_order": {"agree": 1, "disagree": 0}, "mean_difference": -0.91, "mean_absolute_difference_as_percent_of_the_mean_size": 22.2, "mean_absolute_difference_in_changes_between_members_as_percent_of_their_mean_size": 7.0}}}, {"quantity": "the level +3/+1 with the passivant, in eV over the valence edge of bixbyite In₂O₃", "methods_and_checks": ["Plane-wave PAW DFT, with waves that fade out about a cutoff of 510 eV and end at 561, the one k-point (¼, ¼, ¼) and 0.01 eV of Gaussian smearing. The meta-GGA r²SCAN and the screened hybrid HSE06 each relaxed all the atoms, at a fixed lattice. The learned potential PET-MAD proposed the forms. Each defect is in its lowest held charge, and a group such as OH is whole unless a note says otherwise. A layer's band edges are calculated apart, in the same functional on a k-mesh, and lined up by the potential at its inner atoms. They are the bulk material's, and lack a thin layer's confinement, though a monolayer's are those of the lone sheet. A crystal's have r²SCAN's shift from spin–orbit coupling, which nothing else has, and a glass's lie in the tails of its bands. Against 10 measured activation energies of H₂'s reaction with dangling bonds and of the H's loss, with zero-point terms, HSE06 was 0.35 eV off on average (16% of their size). That missed our marks, but beat predicting no change between like cases. The others' mean misses were: HISS 0.36 eV (17%), r²SCAN 0.39 eV (18%). At the Si and Ge of a channel, its barriers counted from H₂ in the gas were on average 0.33 eV too low (21%), and its energies to free an H atom 0.48 eV too high (18%). Some of the measured barriers count from H₂ dissolved in the oxide, which could move that first error by 0.1 eV (6%) either way. Those are all in Si, SiGe, SiC or SiO₂, and no other material's, passivant's or step's energy was checked. r²SCAN's anharmonic X–H stretches were on average 2.6% from 12 measured ones, some of them on free surfaces. That failed our check, as it did no better between like cases than predicting no change. Against 10 measured levels of dangling bonds at Si and SiC under SiO₂, HSE06 was 0.58 eV off on average (28% of the gap). That failed our check, as it did no better between like cases than predicting no change. On Si its +1/0 levels were on average 0.31 eV too low (28%), and its 0/−1 levels 0.13 eV too high (12%). On SiC those of a C adatom over a second-layer C, which may not be the measured centre, were 2.01 eV too high (62%). Against 46 measured levels of main-group defects in bulk crystals, placed in the middle of such stacks' channels, HSE06 gave a value for 43, and was 0.13 eV off on average (7% of the gap). That missed our marks, but beat predicting no change between like cases. Against 24 measured levels of transition metals placed likewise, HSE06 was 0.18 eV off on average (13% of the gap). That passed our check. Against 9 measured levels in insulators, which are less surely assigned, HSE06 gave a value for 7, and was 0.54 eV off on average (8% of the insulator's calculated gap), mostly too low. That missed our marks, but beat predicting no change between like cases. Against 36 measured valence offsets at insulators, HSE06 was 0.73 eV off on average (36% of their size), mostly too low. That missed our marks, but beat predicting no change between like cases. HSE06's isotropic hyperfine couplings were a median of 22% from 9 measured ones. That missed our marks, but beat predicting no change between like cases. On amorphous Al₂O₃ on bixbyite In₂O₃(001): The disorder of so small a cell leaves a built-in field of about 0.5 V/nm in the film, in HSE06, which shifts its levels with depth."], "members": [{"member": "at a depth of 0.1 Å (O118, which was bonded to two Al and two In)", "note": "In HSE06's charge +3 the passivant has left the vacancy's neighbours, and bonds only to O188. That charge's energies and levels are those of the open vacancy with the passivant beside it. In HSE06's charge +2 the passivant has left the vacancy's neighbours, and bonds only to O188. That charge's energies and levels are those of the open vacancy with the passivant beside it. In HSE06's charge +1 the passivant has left the vacancy's neighbours, and bonds only to O188. That charge's energies and levels are those of the open vacancy with the passivant beside it. This site's other passivants may count from the higher form, so their energies needn't compare with these. Bare: In HSE06's charge +2, +1 and 0 the stack has rebonded well beyond the defect, and an atom over 5 Å away has moved by over 1 Å. Its energy and levels include that rearrangement. With the passivant: In HSE06's charge +3, +2 and +1 the stack has rebonded well beyond the defect, and an atom over 5 Å away has moved by over 1 Å. Its energy and levels include that rearrangement.", "HSE06": 2.48, "HISS": 3.11, "TASK": 1.9, "r²SCAN": 1.69}, {"member": "at a depth of 1.2 Å (O193, which was bonded to two Al and one In)", "note": "In HSE06's charge +3 the passivant has left the vacancy's neighbours, and bonds only to O178. That charge's energies and levels are those of the open vacancy with the passivant beside it. With the passivant: In HSE06 these atoms have left their sites in the clean stack, by up to 1.6 Å: in charge +3, O178. The energies and levels of such a charge include that rearrangement.", "HSE06": 3.0, "HISS": 3.59, "TASK": 2.0, "r²SCAN": 2.09}, {"member": "at a depth of 1.9 Å (O203, which was bonded to three Al)", "note": "In HSE06's charge +3 the passivant has left the vacancy's neighbours, and bonds only to O184. That charge's energies and levels are those of the open vacancy with the passivant beside it. Bare: In HSE06 these atoms have left their sites in the clean stack, by up to 2.2 Å: in charge +2, Al164. The energies and levels of such a charge include that rearrangement. With the passivant: In HSE06 these atoms have left their sites in the clean stack, by up to 2.2 Å: in charge +3, Al164. The energies and levels of such a charge include that rearrangement.", "HSE06": 3.61, "HISS": 4.26, "TASK": 2.74, "r²SCAN": 2.77}, {"member": "at a depth of 5.2 Å (O181, which was bonded to three Al)", "note": "In HSE06's charge +3 the passivant has left the vacancy's neighbours, and bonds only to O184. The vacancy has itself moved or spread, so that charge's energies and levels include a rearrangement. In HSE06's charge +2 the passivant is beyond a covalent bond's length from every atom of the stack. In HSE06's charge +2 and +1 the passivated vacancy has moved or spread, by the test that the bare one has. Such a charge's energies and levels include that rearrangement. This site's other passivants may count from the higher form, so their energies needn't compare with these. Bare: In HSE06's charge +2 and +1 the form given has rebonded, so that the defect left the site at which it was made, or spread into the glass. A level to a charge that stayed includes that rearrangement, which needn't be undone when the carrier returns. With the passivant: In HSE06 these atoms have left their sites in the clean stack, by up to 1.9 Å: in charge +3, Al136 and O229; in charge +2 and +1, O229. The energies and levels of such a charge include that rearrangement. With the passivant: In HSE06's charge +3, +2 and +1 the stack has rebonded well beyond the defect, and an atom over 5 Å away has moved by over 1 Å. Its energy and levels include that rearrangement.", "HSE06": 3.4, "HISS": 4.07, "TASK": 2.61, "r²SCAN": 2.55}], "agreement": {"margin": 0.05, "HISS against HSE06": {"on_each_member's_sign": {"agree": 4, "disagree": 0}, "on_each_pair's_order": {"agree": 6, "disagree": 0}, "mean_difference": 0.635, "mean_absolute_difference_as_percent_of_the_mean_size": 20.3, "mean_absolute_difference_in_changes_between_members_as_percent_of_their_mean_size": 6.9}, "TASK against HSE06": {"on_each_member's_sign": {"agree": 4, "disagree": 0}, "on_each_pair's_order": {"agree": 6, "disagree": 0}, "mean_difference": -0.81, "mean_absolute_difference_as_percent_of_the_mean_size": 25.9, "mean_absolute_difference_in_changes_between_members_as_percent_of_their_mean_size": 35.4}, "r²SCAN against HSE06": {"on_each_member's_sign": {"agree": 4, "disagree": 0}, "on_each_pair's_order": {"agree": 6, "disagree": 0}, "mean_difference": -0.848, "mean_absolute_difference_as_percent_of_the_mean_size": 27.1, "mean_absolute_difference_in_changes_between_members_as_percent_of_their_mean_size": 9.8}}}, {"quantity": "the level +2/+1 with the passivant, in eV over the valence edge of bixbyite In₂O₃", "methods_and_checks": ["Plane-wave PAW DFT, with waves that fade out about a cutoff of 510 eV and end at 561, the one k-point (¼, ¼, ¼) and 0.01 eV of Gaussian smearing. The meta-GGA r²SCAN and the screened hybrid HSE06 each relaxed all the atoms, at a fixed lattice. The learned potential PET-MAD proposed the forms. Each defect is in its lowest held charge, and a group such as OH is whole unless a note says otherwise. A layer's band edges are calculated apart, in the same functional on a k-mesh, and lined up by the potential at its inner atoms. They are the bulk material's, and lack a thin layer's confinement, though a monolayer's are those of the lone sheet. A crystal's have r²SCAN's shift from spin–orbit coupling, which nothing else has, and a glass's lie in the tails of its bands. Against 10 measured activation energies of H₂'s reaction with dangling bonds and of the H's loss, with zero-point terms, HSE06 was 0.35 eV off on average (16% of their size). That missed our marks, but beat predicting no change between like cases. The others' mean misses were: HISS 0.36 eV (17%), r²SCAN 0.39 eV (18%). At the Si and Ge of a channel, its barriers counted from H₂ in the gas were on average 0.33 eV too low (21%), and its energies to free an H atom 0.48 eV too high (18%). Some of the measured barriers count from H₂ dissolved in the oxide, which could move that first error by 0.1 eV (6%) either way. Those are all in Si, SiGe, SiC or SiO₂, and no other material's, passivant's or step's energy was checked. r²SCAN's anharmonic X–H stretches were on average 2.6% from 12 measured ones, some of them on free surfaces. That failed our check, as it did no better between like cases than predicting no change. Against 10 measured levels of dangling bonds at Si and SiC under SiO₂, HSE06 was 0.58 eV off on average (28% of the gap). That failed our check, as it did no better between like cases than predicting no change. On Si its +1/0 levels were on average 0.31 eV too low (28%), and its 0/−1 levels 0.13 eV too high (12%). On SiC those of a C adatom over a second-layer C, which may not be the measured centre, were 2.01 eV too high (62%). Against 46 measured levels of main-group defects in bulk crystals, placed in the middle of such stacks' channels, HSE06 gave a value for 43, and was 0.13 eV off on average (7% of the gap). That missed our marks, but beat predicting no change between like cases. Against 24 measured levels of transition metals placed likewise, HSE06 was 0.18 eV off on average (13% of the gap). That passed our check. Against 9 measured levels in insulators, which are less surely assigned, HSE06 gave a value for 7, and was 0.54 eV off on average (8% of the insulator's calculated gap), mostly too low. That missed our marks, but beat predicting no change between like cases. Against 36 measured valence offsets at insulators, HSE06 was 0.73 eV off on average (36% of their size), mostly too low. That missed our marks, but beat predicting no change between like cases. HSE06's isotropic hyperfine couplings were a median of 22% from 9 measured ones. That missed our marks, but beat predicting no change between like cases. On amorphous Al₂O₃ on bixbyite In₂O₃(001): The disorder of so small a cell leaves a built-in field of about 0.5 V/nm in the film, in HSE06, which shifts its levels with depth."], "members": [{"member": "at a depth of 0.1 Å (O118, which was bonded to two Al and two In)", "note": "In HSE06 these two charges are never the lowest together. In HSE06's charge +3 the passivant has left the vacancy's neighbours, and bonds only to O188. That charge's energies and levels are those of the open vacancy with the passivant beside it. In HSE06's charge +2 the passivant has left the vacancy's neighbours, and bonds only to O188. That charge's energies and levels are those of the open vacancy with the passivant beside it. In HSE06's charge +1 the passivant has left the vacancy's neighbours, and bonds only to O188. That charge's energies and levels are those of the open vacancy with the passivant beside it. This site's other passivants may count from the higher form, so their energies needn't compare with these. Bare: In HSE06's charge +2, +1 and 0 the stack has rebonded well beyond the defect, and an atom over 5 Å away has moved by over 1 Å. Its energy and levels include that rearrangement. With the passivant: In HSE06's charge +3, +2 and +1 the stack has rebonded well beyond the defect, and an atom over 5 Å away has moved by over 1 Å. Its energy and levels include that rearrangement.", "HSE06": 2.42, "HISS": 3.1, "TASK": 1.76, "r²SCAN": 1.64}, {"member": "at a depth of 5.2 Å (O181, which was bonded to three Al)", "note": "In HSE06 these two charges are never the lowest together. In HSE06's charge +3 the passivant has left the vacancy's neighbours, and bonds only to O184. The vacancy has itself moved or spread, so that charge's energies and levels include a rearrangement. In HSE06's charge +2 the passivant is beyond a covalent bond's length from every atom of the stack. In HSE06's charge +2 and +1 the passivated vacancy has moved or spread, by the test that the bare one has. Such a charge's energies and levels include that rearrangement. This site's other passivants may count from the higher form, so their energies needn't compare with these. Bare: In HSE06's charge +2 and +1 the form given has rebonded, so that the defect left the site at which it was made, or spread into the glass. A level to a charge that stayed includes that rearrangement, which needn't be undone when the carrier returns. With the passivant: In HSE06 these atoms have left their sites in the clean stack, by up to 1.9 Å: in charge +3, Al136 and O229; in charge +2 and +1, O229. The energies and levels of such a charge include that rearrangement. With the passivant: In HSE06's charge +3, +2 and +1 the stack has rebonded well beyond the defect, and an atom over 5 Å away has moved by over 1 Å. Its energy and levels include that rearrangement.", "HSE06": 1.12, "HISS": 1.7, "TASK": 0.22, "r²SCAN": 0.46}], "agreement": {"margin": 0.05, "HISS against HSE06": {"on_each_member's_sign": {"agree": 2, "disagree": 0}, "on_each_pair's_order": {"agree": 1, "disagree": 0}, "mean_difference": 0.63, "mean_absolute_difference_as_percent_of_the_mean_size": 35.6, "mean_absolute_difference_in_changes_between_members_as_percent_of_their_mean_size": 7.7}, "TASK against HSE06": {"on_each_member's_sign": {"agree": 2, "disagree": 0}, "on_each_pair's_order": {"agree": 1, "disagree": 0}, "mean_difference": -0.78, "mean_absolute_difference_as_percent_of_the_mean_size": 44.1, "mean_absolute_difference_in_changes_between_members_as_percent_of_their_mean_size": 18.5}, "r²SCAN against HSE06": {"on_each_member's_sign": {"agree": 2, "disagree": 0}, "on_each_pair's_order": {"agree": 1, "disagree": 0}, "mean_difference": -0.72, "mean_absolute_difference_as_percent_of_the_mean_size": 40.7, "mean_absolute_difference_in_changes_between_members_as_percent_of_their_mean_size": 9.2}}}]}